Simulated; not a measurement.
{"formula": "ZnPaF6", "space_group": "Fm-3m", "property": "magnetic ground state among collinear orders", "method": {"name": "r²SCAN", "program": "dft", "known_error": "On compounds of Ce, Yb and the actinides in our tests, it told rightly whether a magnet has a net moment or is an antiferromagnet in 29 of 41, and gave moments to 30 of 43 that have no magnetic order. Its competing phases and elements may have used any of our builds. Put on one zero, their energies agreed within 0.13 meV per atom in nine of ten, but about one magnetic run in fifty ended in another state."}, "notes": ["The moments are spins alone, and a site's is that within a sphere whose radius is about 0.4 of its atom's shortest bond.", "The values with spin–orbit coupling rest on a further run, with no atom moved and the spins started along c. All the others leave it out.", "Few compounds of Pa have been made, so a missing competing phase is likelier than usual.", "A partly filled 5f shell has several states in r²SCAN, and a calculation can end in one that is up to 0.1 eV per atom above the lowest, with another gap and another ranking of the magnetic orders.", "The moments on protactinium are the spins alone, without the orbital moment, which opposes the spin and is usually as large or larger. The real moments on protactinium, and their order, may be quite different, or they may vanish.", "r²SCAN puts the filled 5f levels of protactinium too high and the empty ones too low, so the real gap may be much wider than r²SCAN's, as it was by 1.5 to 2 eV in our tests of three dioxides.", "With spin–orbit coupling a gap in r²SCAN is usually too narrow, so it needn't be nearer the real one than the gap without."], "caution": "Some of these results are doubtful; see the notes after them.", "structure": {"cell": {"a": 8.436}, "sites": [["Zn", "4a", 0, 0, 0], ["Pa", "4b", 0.5, 0.5, 0.5], ["F", "24e", 0.2393, 0, 0]], "relaxed_in": "r²SCAN", "starting_structure": "a calculated one from the Alexandria database"}, "values": {"magnetic_order": "ferromagnetic", "kind_of_order_is_decided_in_this_method": false, "net_moment_μB_per_formula_unit": 1.0, "magnetisation_T": 0.078, "site_moments_μB": {"Pa": 0.8}, "with_spin_orbit": {"sizes_of_spin_moments_μB": {"Pa": 0.75}, "net_spin_moment_μB_per_formula_unit": 0.95}, "without_it_on_the_same_k_points": {"sizes_of_spin_moments_μB": {"Pa": 0.8}, "net_spin_moment_μB_per_formula_unit": 1.0}, "list_of_orders": [{"order": "spins opposed in 2/3 of the Pa–Pa pairs at 5.97 Å", "energy_meV_per_magnetic_atom": -0.1}, {"order": "spins opposed in half of the Pa–Pa pairs at 5.97 Å", "energy_meV_per_magnetic_atom": -0.1}, {"order": "parallel spins", "energy_meV_per_magnetic_atom": 0}, {"order": "no moments", "energy_meV_per_magnetic_atom": 607}]}, "ground_state": {"method": "r²SCAN", "program": "dft", "energy_above_hull_meV_per_atom": 54}, "notes_on_the_results": {"notes": ["By their coarse meshes of k-points, the list's energies can be several meV off.", "The lowest orders that were compared lie within 1 meV per magnetic atom of each other, so in this method the crystal would order only below about 10 K, if at all, unless other pairs of spins couple more strongly.", "The magnetic order is undecided, since the lowest states are too close to rank with confidence. One of them has opposed spins and no net moment, and the values are for another.", "No state is clearly lower than this one, of those found from four collinear starts. The list's distances and energies, per Pa, are from rougher runs with fewer k-points, on the structure relaxed from parallel spins. With the full k-points, and relaxed only where that promised a gain, the best other state lies 0.1 meV per Pa lower. That is so slight that parallel spins are shown by convention. The gap depends on the order: in r²SCAN and on the same k-points, another state, with opposed spins and no net moment, has a gap that is 0.08 eV wider. In the list, the state at +607 is a metal."]}}